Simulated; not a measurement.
{"formula": "Na2Mn2CrS6", "space_group": "C2/m", "property": "relaxed structure and formation energy", "method": {"name": "r²SCAN", "program": "dft", "known_error": "On magnetic metals in our tests, it missed measured formation enthalpies by 0.08 eV per atom and volumes by 2% on average. Its competing phases and elements may have used any of our builds. Put on one zero, their energies agreed within 0.13 meV per atom in nine of ten, but about one magnetic run in fifty ended in another state."}, "notes": ["A learned potential took the relaxation's first steps, and DFT finished it. No distortion of lower symmetry was looked for, except any that an order of spins or orbitals brings, so the crystal may be unstable against one.", "The hull is built from a list of measured and predicted phases of these elements, in the same method. Most of those were relaxed by a learned potential and then loosely by DFT, which in a few left the potential's cell as it was.", "In our tests the cohesive energies of 22 transition metals missed by 0.4 eV per atom on average, and a compound carries its elements' errors in proportion.", "The states at the Fermi level are averaged over about 0.1 eV.", "A label such as S1 counts that element's sites, in the structure's order.", "Our list of phases has no other structure of this formula, so none was compared.", "Without a U, r²SCAN can turn an insulating sulfide or selenide with moments into a metal, as r²SCAN did GaV₄S₈ in our tests, though most such metals had no gap in HSE06 either.", "r²SCAN can give a metal moments that are too large, or that the real one lacks, and can choose the wrong order."], "caution": "Some of these results are doubtful; see the notes after them.", "values": {"formation_energy_eV_per_atom": -1.078, "energy_above_hull_meV_per_atom": 18, "cohesive_energy_eV_per_atom": 3.79, "band_gap_eV": 0.0, "states_at_fermi_level_per_eV_per_atom": 0.3, "unenhanced_sommerfeld_coefficient_mJ_per_K2_per_mol_of_atoms": 0.72, "density_g_per_cm3": 3.12, "volume_Å3_per_atom": 19.35, "magnetic_order": "ferromagnetic", "kind_of_order_is_decided_in_this_method": false, "net_moment_μB_per_formula_unit": 10.0, "dimensions_of_bonding": 3, "is_polar": false, "nearest_neighbours_Å": {"Mn–S": 2.37, "Cr–S": 2.4, "Na–S": 2.83}, "neighbours": {"Na": "6 S (2 at 2.83, 2 at 2.85 and 2 at 2.87 Å) [NaS₆ octahedron, angles 75 to 106°]", "Mn": "6 S (2 at 2.37, 2 at 2.39 and 2 at 2.48 Å) [MnS₆ octahedron, angles 86 to 94°]", "Cr": "6 S (4 at 2.40 and 2 at 2.42 Å) [CrS₆ octahedron, angles 86 to 94°]", "S1": "2 Mn at 2.39 Å, 1 Cr at 2.42 Å and 2 Na at 2.87 Å", "S2": "2 Mn at 2.37 and 2.48 Å, 1 Cr at 2.40 Å and 2 Na at 2.83 and 2.85 Å"}, "shortest_distances_of_other_pairs_Å": {"Mn–Cr": 3.47, "Mn–Mn": 3.49, "Na–Na": 3.51, "Na–Mn": 3.88, "Na–Cr": 3.91}, "lowest_mixture_of_other_formulas": [{"formula": "Na3MnCr3S8", "space_group": "R-3m", "share_of_atoms": 0.455, "formation_energy_eV_per_atom": -1.18, "structure_is_from": "Alexandria"}, {"formula": "NaMnS2", "space_group": "Pmn2_1", "share_of_atoms": 0.364, "formation_energy_eV_per_atom": -1.146, "structure_is_by_analogy": true}, {"formula": "MnS2", "space_group": "P-3m1", "share_of_atoms": 0.182, "formation_energy_eV_per_atom": -0.782, "structure_is_by_analogy": true}], "energy_above_that_mixture_meV_per_atom": 18}, "structure": {"cell": {"a": 6.125, "b": 10.438, "c": 6.988, "beta": 107.68}, "sites": [["Na", "4g", 0, 0.168, 0], ["Mn", "4h", 0, 0.3328, 0.5], ["Cr", "2c", 0, 0, 0.5], ["S", "4i", 0.2678, 0, 0.3069], ["S", "8j", 0.2269, 0.1684, 0.6988]], "relaxed_in": "r²SCAN", "before_relaxation": {"source": "a calculated one from the Alexandria database", "space_group": "C2/m", "cell": {"a": 5.955, "b": 10.335, "c": 7.008, "beta": 106.5}, "sites": [["Na", "4g", 0, 0.1652, 0], ["Mn", "4h", 0, 0.3327, 0.5], ["Cr", "2c", 0, 0, 0.5], ["S", "4i", 0.2744, 0, 0.3067], ["S", "8j", 0.233, 0.1693, 0.6921]]}}, "notes_on_the_results": {"notes": ["Through its 6 S, Na shares edges with 3 Na, 4 Mn and 2 Cr, and corners with 4 Mn and 2 Cr. Through its 6 S, Mn shares edges with 4 Na, 3 Mn and 3 Cr, and corners with 4 Na. Through its 6 S, Cr shares edges with 4 Na and 6 Mn, and corners with 4 Na.", "The formation energy is relative to bcc Na, antiferromagnetic δ-Mn (lower in r²SCAN than its usual form), antiferromagnetic bcc Cr and orthorhombic S₈.", "The magnetic order is undecided, since the lowest states are too close to rank with confidence."]}, "run_times": {"relaxation_and_ground_state": ["The learned potential PET-OMat, first guess at the structure, which DFT may not use (11 atoms): 10 s on 4 vCPUs (AMD EPYC).", "r²SCAN single point (11 atoms, 48 k-points, spin-polarised): 13 s on 4 vCPUs (Intel Xeon).", "r²SCAN single point, 22 runs (spin-polarised): from 7 s (11 atoms, 216 k-points, light settings) to 50 s (22 atoms, 256 k-points) on 16 vCPUs (Intel Xeon), summing to 8.6 min.", "r²SCAN relaxation, 3 runs (spin-polarised): from 23 s (11 atoms, 180 k-points, 5 steps) to 66 s (22 atoms, 256 k-points, 4 steps) on 16 vCPUs (Intel Xeon), summing to 1.9 min.", "r²SCAN single point with band energies, 3 runs (11 atoms, 8×8×8 k-mesh, spin-polarised): from 19 s (bands at 20 k-points) to 58 s (bands at 336 k-points) on 16 vCPUs (Intel Xeon), summing to 1.7 min.", "Together these used 3.3 vCPU-hours."]}}